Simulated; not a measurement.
{"formula": "ScTi2Ta", "space_group": "P4/mmm", "property": "optical response and colour of a metal", "method": {"name": "r²SCAN", "program": "dft", "known_error": "In our tests on 21 metals, its reflectance near 633 nm missed the measured one by 4 percentage points in the median, but by 19 to 28 in copper, TiN and AuAl₂, and in an earlier test by 38 in VN."}, "notes": ["The spectrum is that of independent particles, without local fields or spin–orbit coupling. The free electrons' damping isn't calculated, but taken as 0.1 eV. The transitions between bands are smeared by 0.1 eV, and their lifetimes, which would smooth peaks and dips, are left out.", "A reflectance is a flat surface's at normal incidence, and the colour is that of its mirror reflection in daylight. They and ε are means over polarisations. The film is free-standing and has that mean ε, and the sunlight is AM1.5G. The sphere is far smaller than the wavelength, and a value for a range is a mean over photon energy. The dip is the lowest clear local minimum from 390 to 750 nm, and its place is only rough.", "These are the figures of the magnetic order that is given, and can change much with that order. The plasma energy and colour can be far off if the moments are false. Its magnetic order, with its orbitals, has less symmetry than the structure, and so adds to any difference between polarisations. Domains, or warmth, would average that part out.", "The lowest plasmon is taken as the first energy at which ε₁ rises through zero with an ε₂ under 2, or under 5 if that zero is sharp. The strongest peak of energy loss can lie far higher. Over 8 eV ε₁ often grazes zero, so the plasmon can be many eV wide, and another zero could have counted. Its energy hasn't been tested against measurement.", "The remaining notes are on the crystal's structure and ground state.", "r²SCAN can give a metal moments that are too large, or that the real one lacks, and can choose the wrong order."], "caution": "The crystal's structure or ground state is in some doubt; see the notes after the results.", "values": {"unscreened_plasma_energy_of_free_electrons_eV": 2.95, "polarisation_of_plasmon_and_onset": "none, as they are those of the mean ε", "lowest_plasmon_eV": 13.08, "interband_onset_eV": null, "reflectance_percent": {"450 nm": 47, "550 nm": 49, "633 nm": 51, "650 nm": 51}, "permittivity_at_633_nm": {"ε1": 1.3, "ε2": 18}, "dip_in_reflectance": {"wavelength_nm": 410, "reflectance_percent": 46}, "interband_ε2": {"0.5 eV": 64, "0.75 eV": 61, "1 eV": 39, "1.25 eV": 28, "1.5 eV": 22, "2 eV": 18, "3 eV": 14, "5 eV": 9.8}, "colour_CIELAB": {"L*": 76, "a*": 0, "b*": 2, "C*": 3}, "sunlight_absorbed_by_an_opaque_piece_percent": 44, "daylight_through_a_10_nm_film_percent": 26, "width_of_hyperbolic_range_eV": 0.0, "absorption_of_a_small_sphere_in_water_um2_per_um3": {"400 to 700 nm": 15, "700 to 1350 nm": 5.8}, "mean_interband_ε2_from_800_to_2500_nm": 42}, "structure": {"cell": {"a": 3.404, "c": 6.723}, "sites": [["Sc", "1a", 0, 0, 0], ["Ti", "2h", 0.5, 0.5, 0.287], ["Ta", "1b", 0, 0, 0.5]], "relaxed_in": "r²SCAN", "starting_structure": "a calculated one from the Alexandria database"}, "ground_state": {"method": "r²SCAN", "program": "dft", "energy_above_hull_meV_per_atom": 102, "magnetic_order": "ferrimagnetic"}, "notes_on_the_results": {"notes": ["The free electrons' plasma energy is 2.95 eV (2.9 across c and 3.0 along c). The mean ε₁ first rises through zero at 0.45 eV, but with an ε₂ of 74 that is too damped to count as a plasmon. The lowest zero that is sharp, or has little loss, is the plasmon at 13.08 eV.", "Up to 8 eV, the mean ε₂ of the transitions between bands has a local peak of 4.0 at 7.1 eV. It is already over 1 at 0.3 eV, the lowest energy that is looked at, so no onset is given. A clear window, in which it stays under 1 just above the plasmon, is looked for only where the plasmon lies under 5 eV.", "At 633 nm, depending on the polarisation, it reflects 49% across c and 54% along c, a contrast of 6 points by the unrounded values.", "The absorption of a small sphere of it in water has no strong, clear peak between 0.5 and 5 eV, but rises to 53 μm² per μm³ by 5 eV. The sphere's plasmon needs ε₁ near −3.5 and a small ε₂.", "From 2.02 eV to 2.96 eV, ε₁ is negative for one polarisation and positive for another, and that is the widest of several such stretches. But to count as hyperbolic it has to be larger in size than ε₂ in both, and no such range is 0.05 eV wide. Within that stretch it comes nearest at 2.28 eV, where ε is 2.4 + 16i across c and −0.98 + 18i along c.", "The remaining notes are on the crystal's structure and ground state.", "In its magnetic order, a distortion shifts atoms by up to 0.03 Å, which is averaged out in the structure that is given."]}, "run_times": {"this_property": ["r²SCAN single point with independent-particle optics (8 atoms, 576 k-points, 136 bands, k·p interpolation between the k-points, spin-polarised): 1.9 min on 4 vCPUs (AMD EPYC)."]}}